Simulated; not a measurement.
{"property": "formation energy and charge levels of a defect in a 2D semiconductor or insulator", "host": "monolayer MoSe₂ (2H)", "formula": "MoSe2", "defect": "Re on a site of Mo beside an adatom of H", "symbol": "Re_Mo–H_ad", "series": ["Atoms on a site of Mo, beside an adatom of H, in monolayer MoSe₂, with what is put in changing", "Monolayers with Re on the site of a cation beside H as an adatom, with the host changing"], "method": "Plane-wave PAW DFT in our DFT code, on a free-standing monolayer that repeats only in its plane, with no symmetry and no vibrations. r²SCAN+rVV10 made 121 rough relaxations in a cell of 48 sites at one k-point, from different sites, remade bonds, random moves and net spins, and from the lowest neutral shapes among 120 relaxations in the learned potential PET-MAD and in another. r²SCAN+rVV10 relaxed the lowest few at each charge in the main cell of 108 sites at Γ, and HSE06, which has no dispersion here, relaxed the lowest few of those, and each charge's shape at the next. r²SCAN+rVV10 also tried HSE06's lowest. rev-vdW-DF2 relaxed only r²SCAN+rVV10's lowest, or failing that HSE06's. Each of these three functionals has its own lattice, which is held. Forces were brought under 0.025 eV/Å. The charges from −2 to +2 were tried. The screened hybrid is a single point on HSE06's structure. It is r²SCAN with a share of exact exchange that follows the sheet's calculated screening, from 6% at short range to 100% at long range. Spin–orbit coupling is only in the values that name it, which are single points with any moment along the normal. Each listed charge's lowest state in the main cell was tested by our DFT code's search for lower electronic states. A charged cell is corrected to a lone defect by our own form of the dielectric-slab correction (after Komsa and others, Phys. Rev. X 4, 031044), with r²SCAN+rVV10's static polarisabilities and the far atoms' potentials. VASP 6.6.1 repeated r²SCAN+rVV10's structures as single points.", "lab_check_and_known_error": "This kind missed its lab check for levels, sites and ionisation energies, and passed it for the type of doping. The levels were measured by tunnelling in Mo and W dichalcogenides on substrates, while these sheets are free, and are themselves uncertain by 0.1 to 0.35 eV. With spin–orbit shifts added, HSE06's one-electron levels missed 21 measured depths by 0.30 eV on average (14% of the gap, against a mark of 10%), mostly by being shallower, and ordered 87% of clearly different pairs rightly. Its charge transition levels missed 12 by 0.29 eV (15%), the screened hybrid's by 0.27 (14%), and both ordered only 55% rightly. HSE06 had the measured type of doping in 24 of 26 cases, and the site, shape or spin in 10 of 14, some of them measured on thicker crystals, and two hosts' ionisation energies missed by 3% on average. Before doubtful measurements were set aside those were 25 of 29, 10 of 15 and, for three hosts, 6%. No formation energy was checked against a measurement. In r²SCAN+rVV10, and mostly in Mo and W dichalcogenides, a cell about twice as large moved formation energies and levels by 0.02 eV on average (under 1% of the mean energy or gap), though a shallow carrier's can move by 0.2. In that functional VASP repeated 49 formation energies to 0.02 eV on average (0.7% of their mean size), and 99 levels to under 0.01 eV (0.3% of the gap). In 59 cases from across this kind, a search with three times the starts found an HSE06 state that was over 0.1 eV lower (4% of a typical gap) at 10 of 195 charges, by up to 0.85 eV, though at none in a Mo or W dichalcogenide.", "definitions": "A defect counts as named while its guests stay near their sites and no other atom leaves its own by most of a bond. Other defects of the same atoms, such as swaps, weren't searched in full. Charge transition levels are thermodynamic, between the lowest shapes and spins found at each charge, and include the weakly screened energy of charging a sheet in vacuum. Of the band gaps, only the screened hybrid's and G₀W₀'s have that energy too, so a level just beyond another method's edge (a negative depth) can be inside a free sheet's gap. The screened hybrid's depths can be a few tenths of an eV too large, as its gap is mostly wider than G₀W₀'s and lacks spin–orbit coupling. A substrate or a dielectric would narrow the gap, and make donors and acceptors shallower. A carrier spreads over the cell if its mean weight on the outer half of the atoms is over 60% of that on all. A charge that is only such a carrier isn't counted, and a method that doesn't hold a charge has no value for its levels. A defect that is positive at mid-gap acts as a donor, and one that is negative as an acceptor, while a neutral one may still be a deep trap. There two charges are given where a level lies within 0.1 eV, and a neutral defect's spread carrier counts as given up. The screening length is 2π times the in-plane polarisability. One-electron levels are Kohn–Sham eigenvalues above that method's valence band, aligned by the far atoms with no charge correction. They're among the ten bands on either side of the last filled one, less those that spread over the cell. Without spin or spin–orbit coupling each holds two electrons. HSE06's solid reservoirs have r²SCAN+rVV10's cells, which are scaled to its own minimum unless they hold layers, chains or molecules. In a limit that is rich in one of the host's elements, the monolayer sets the other's, and no further compound is considered. A method in which the monolayer is unstable against its elements has no such limits. Heights count from the bent sheet, and nearest atoms are in Å from the defect's middle, with z along the normal. Moments are Hirshfeld's. A small v is a vacancy.", "notes": ["HSE06 suits metals poorly, so its formation energies that rest on metallic Re are less sure, though the levels don't rest on that. In HSE06, r²SCAN+rVV10 and rev-vdW-DF2 that metal has a cohesion of about 6.8, 8.0 and 8.1 eV an atom.", "In HSE06 and r²SCAN+rVV10 neutral Re_Mo–H_ad is metastable, since the same atoms are lower as another defect, which is described at the end. No barrier between them was calculated, and no other neutral value is of that form.", "In HSE06 the level to the charge -2 lies well inside the conduction band, and isn't listed.", "In HSE06 the charge +2 is stable over less than 0.15 eV, which is within the method's error."], "host_values": {"lattice_constants_Å": {"HSE06": [3.281], "r²SCAN+rVV10": [3.304], "rev-vdW-DF2": [3.304]}, "bonds_in_HSE06_Å": {"Mo–Se": [2.51]}, "band_gap_eV": {"HSE06": 1.98, "screened hybrid": 2.44, "r²SCAN+rVV10": 1.57, "rev-vdW-DF2": 1.49, "r²SCAN+rVV10 with spin–orbit coupling": 1.46, "G₀W₀ from r²SCAN, on HSE06's structure": 2.18}, "valence_band_from_the_vacuum_eV": {"HSE06": -5.72, "screened hybrid": -5.99, "r²SCAN+rVV10": -5.58, "rev-vdW-DF2": -5.53, "r²SCAN+rVV10 with spin–orbit coupling": -5.48}, "static_screening_length_in_r²SCAN+rVV10_Å": 49.5, "carriers_trapped_by_the_perfect_sheet": {"about": "In the same cells and methods, the sheet with no defect was searched for a pair of holes or of electrons that traps itself, from joined atoms and broken bonds, and in HSE06 for a single carrier, from a few distortions. A positive depth means that they are lower trapped than in the band, and a negative one that the state is metastable. No barrier to trapping was calculated, and none of this was checked against a measurement.", "states": [{"carriers": "an electron", "structure_in_HSE06": "No bond is made or broken. The largest moment is 0.53 μB, on Mo.", "transition": "(0/-1)", "below_the_conduction_band_eV": {"HSE06": -0.29, "screened hybrid": -0.07}}]}, "formation_energy_eV_per_formula_unit": {"HSE06": -2.31, "r²SCAN+rVV10": -2.05, "rev-vdW-DF2": -1.85}}, "formation_energy_when_neutral_eV": {"caution": "Some of these results are doubtful; see the notes after them.", "from hcp Re, H₂ gas and bcc Mo": {"HSE06": 2.81, "r²SCAN+rVV10": 2.91, "rev-vdW-DF2": 2.78, "r²SCAN+rVV10 in VASP": 2.88}, "on the two limits": "They are lower bounds, since a guest's own compounds with the host's elements may form first, which can raise them by several eV.", "Mo-rich, with Re from hcp Re and H from H₂ gas": {"HSE06": 2.81, "r²SCAN+rVV10": 2.91, "rev-vdW-DF2": 2.78}, "Se-rich, with Re from hcp Re and H from H₂ gas": {"HSE06": 0.5, "r²SCAN+rVV10": 0.87, "rev-vdW-DF2": 0.93}, "notes_on_the_results": {"caution": ["At the charge 0 the same atoms were 0.2 eV lower as another defect, in HSE06, which isn't counted."]}}, "energy_to_part_it_into_its_two_neutral_defects_eV": {"HSE06": 0.7, "r²SCAN+rVV10": 0.69, "rev-vdW-DF2": 0.83}, "charge_with_the_Fermi_level_at_mid_gap": {"HSE06": "0", "screened hybrid": "0", "r²SCAN+rVV10": "0", "rev-vdW-DF2": "0"}, "charges_stable_within_the_gap": {"HSE06": [2, 1, 0], "screened hybrid": [2, 1, 0]}, "charge_transition_levels": [{"transition": "(+2/+1)", "caution": "Some of these results are doubtful; see the notes after them.", "from_the_vacuum_eV": {"HSE06": -5.59, "screened hybrid": -5.64, "r²SCAN+rVV10": -5.65, "rev-vdW-DF2": -5.63, "r²SCAN+rVV10 with spin–orbit coupling": -5.65, "r²SCAN+rVV10 in VASP": -5.66}, "above_the_valence_band_eV": {"HSE06": 0.13, "screened hybrid": 0.34, "r²SCAN+rVV10": -0.07, "rev-vdW-DF2": -0.1, "r²SCAN+rVV10 with spin–orbit coupling": -0.17}, "below_the_conduction_band_eV": {"HSE06": 1.84, "screened hybrid": 2.09, "r²SCAN+rVV10": 1.64, "rev-vdW-DF2": 1.59, "r²SCAN+rVV10 with spin–orbit coupling": 1.63}, "notes_on_the_results": {"caution": ["At the charge +2 the same atoms were 0.5 eV lower as another defect, in r²SCAN+rVV10's rough search, which isn't counted. At the charge +1 the same atoms were 0.6 eV lower as another defect, in r²SCAN+rVV10's rough search, which isn't counted."]}}, {"transition": "(+1/0)", "caution": "Some of these results are doubtful; see the notes after them.", "from_the_vacuum_eV": {"HSE06": -5.17, "screened hybrid": -5.17, "r²SCAN+rVV10": -5.2, "rev-vdW-DF2": -5.32, "r²SCAN+rVV10 with spin–orbit coupling": -5.2, "r²SCAN+rVV10 in VASP": -5.2}, "above_the_valence_band_eV": {"HSE06": 0.55, "screened hybrid": 0.82, "r²SCAN+rVV10": 0.38, "rev-vdW-DF2": 0.22, "r²SCAN+rVV10 with spin–orbit coupling": 0.28}, "below_the_conduction_band_eV": {"HSE06": 1.43, "screened hybrid": 1.62, "r²SCAN+rVV10": 1.19, "rev-vdW-DF2": 1.28, "r²SCAN+rVV10 with spin–orbit coupling": 1.18}, "notes_on_the_results": {"caution": ["At the charge +1 the same atoms were 0.6 eV lower as another defect, in r²SCAN+rVV10's rough search, which isn't counted. At the charge 0 the same atoms were 0.2 eV lower as another defect, in HSE06, which isn't counted."]}}, {"transition": "(0/-1)", "caution": "Some of these results are doubtful; see the notes after them.", "from_the_vacuum_eV": {"HSE06": -3.43, "screened hybrid": -3.46, "r²SCAN+rVV10": -3.53, "rev-vdW-DF2": -3.57, "r²SCAN+rVV10 with spin–orbit coupling": -3.51, "r²SCAN+rVV10 in VASP": -3.52}, "above_the_valence_band_eV": {"HSE06": 2.29, "screened hybrid": 2.53, "r²SCAN+rVV10": 2.05, "rev-vdW-DF2": 1.97, "r²SCAN+rVV10 with spin–orbit coupling": 1.97}, "below_the_conduction_band_eV": {"HSE06": -0.31, "screened hybrid": -0.09, "r²SCAN+rVV10": -0.48, "rev-vdW-DF2": -0.47, "r²SCAN+rVV10 with spin–orbit coupling": -0.5}, "notes_on_the_results": {"caution": ["In HSE06 and the screened hybrid the perfect sheet's own level for trapped electrons is deeper than this one or within 0.2 eV of it, so in this step the defect holds them little better, if at all. At the charge -1 the carrier is lower when spread over the cell in HSE06 and r²SCAN+rVV10, where a higher state that holds it is counted. At the charge 0 the same atoms were 0.2 eV lower as another defect, in HSE06, which isn't counted."]}}], "agreement_of_the_methods": "HSE06, r²SCAN+rVV10 and rev-vdW-DF2 agree on the sign of the formation energy from the elements, and span 0.13 eV, or 4% of the largest. HSE06, screened hybrid, r²SCAN+rVV10 and rev-vdW-DF2 agree on its charge at mid-gap. From the vacuum, the 4 functionals' (+2/+1) levels span 0.06 eV, or 3% of HSE06's gap. From the vacuum, the 4 functionals' (+1/0) levels span 0.15 eV, or 8% of HSE06's gap. From the vacuum, the 4 functionals' (0/-1) levels span 0.14 eV, or 7% of HSE06's gap.", "states": [{"charge": 2, "method": "HSE06", "net_spin_μB": 0, "structure": "One Re lies on a site of Mo, with 6 Se at 2.49 (×3) and 2.50 (×3) Å and 6 Mo at 3.27 (×4) and 3.30 (×2) Å. One H lies 0.16 Å beyond the sheet's outer plane of atoms, bridging two atoms, with 1 Se at 1.67 Å and 1 Mo at 1.81 Å. The Re and the H are 4.11 Å apart.", "Bader_charges_e": ["Re +0.68", "H -0.06"], "one_electron_levels_in_the_gap_eV": {"HSE06": ["1.67: empty, 59% on Mo, 23% on Se, 17% on Re", "1.91: empty, 52% on Mo, 36% on Se, 10% on Re"], "r²SCAN+rVV10 with spin–orbit coupling": ["1.15 (×2): empty", "1.28 (×2): empty", "1.33 (×2): empty", "1.44 (×2): empty"]}, "charge_correction_eV": 2.87, "nearest_atoms": ["Re 1.84 0.07 0.03", "H -1.84 -0.07 1.86", "Se -3.25 -0.97 1.78", "Mo -1.45 0.07 0.10", "Se -1.45 2.05 1.71", "Se 0.28 -0.91 1.68", "Se 0.19 -0.87 -1.58", "Se 1.83 1.94 -1.62", "Se 3.46 -0.87 -1.63", "Se 1.86 1.95 1.67", "Se 3.49 -0.88 1.65", "Mo 3.48 2.90 0.01", "Mo 5.11 0.07 0.00", "Mo 0.20 2.90 0.03", "Mo 3.47 -2.77 0.01", "Mo 0.20 -2.79 0.03", "Mo -4.74 0.08 0.05", "Mo -3.08 -2.79 0.05", "Se -4.75 1.99 1.69", "Se -1.43 -3.75 1.69", "Mo -3.10 2.92 0.04", "Se -3.09 -0.88 -1.57"], "next_states_found": [{"higher_by_eV": {"HSE06": 0.13}, "net_spin_μB": 0, "structure": "One Re lies 0.07 Å sideways from a site of Mo, with 6 Se at 2.46, 2.49 (×4) and 2.52 Å and 6 Mo at 3.23 (×2), 3.26 (×2) and 3.41 (×2) Å. One H lies 1.32 Å beyond the sheet's outer plane of atoms, in line with a site of Se along the normal, with 1 Se at 1.48 Å. The Re and the H are 3.46 Å apart."}]}, {"charge": 1, "method": "HSE06", "net_spin_μB": 1, "structure": "One Re lies 0.10 Å along the normal and 0.08 Å sideways from a site of Mo, with 6 Se at 2.47 (×3), 2.49 (×2) and 2.87 Å and 6 Mo at 3.22 (×2), 3.27 (×2) and 3.35 (×2) Å. One H lies 1.18 Å beyond the sheet's outer plane of atoms, leaning from its nearest atom, with 1 Se at 1.51 Å. The Re and the H are 4.38 Å apart.", "largest_moments_μB": ["Re 0.72", "Se 0.09", "H 0.08"], "Bader_charges_e": ["Re +0.64", "H -0.06"], "one_electron_levels_in_the_gap_eV": {"HSE06": ["1.24: down, empty, 34% on Re, 33% on Se, 24% on Mo, 10% on H"], "r²SCAN+rVV10 with spin–orbit coupling": ["0.72: empty", "1.32: empty"]}, "charge_correction_eV": 0.74, "nearest_atoms": ["Re 1.40 0.81 -0.08", "H -1.40 -0.81 2.88", "Se -0.41 -0.24 1.89", "Se -0.30 -0.17 -1.56", "Se 1.33 2.68 -1.68", "Se 2.99 -0.19 -1.68", "Se 2.96 -0.15 1.62", "Se 1.35 2.63 1.62", "Se -3.63 -0.18 1.69", "Se -1.97 -3.06 1.69", "Mo 2.98 3.61 -0.03", "Mo 4.62 0.77 -0.03", "Mo -1.95 0.77 0.09", "Mo -0.31 -2.07 0.09", "Mo -0.31 3.59 0.01", "Mo 2.96 -2.06 0.01", "Se -1.95 2.69 1.69", "Se 1.36 -3.03 1.70", "Mo -3.60 -2.08 0.04"], "next_states_found": [{"higher_by_eV": {"HSE06": 0.02}, "net_spin_μB": 1, "structure": "One Re lies on a site of Mo, with 6 Se at 2.49 Å and 6 Mo at 3.27 Å. One H lies 1.17 Å beyond the sheet's outer plane of atoms, leaning from its nearest atom, with 1 Se at 1.52 Å. The Re and the H are 3.80 Å apart."}, {"higher_by_eV": {"HSE06": 0.2}, "net_spin_μB": 1, "structure": "One Re lies 0.14 Å sideways from a site of Mo, with 6 Se at 2.47 (×2) and 2.51 (×4) Å and 6 Mo at 3.16, 3.19, 3.23, 3.32, 3.39 and 3.54 Å. One H lies 0.16 Å beyond the sheet's outer plane of atoms, bridging two atoms, with 1 Se at 1.69 Å and 1 Mo at 1.78 Å. The Re and the H are 4.28 Å apart."}]}, {"charge": 0, "method": "HSE06", "net_spin_μB": 0, "structure": "One Re lies 0.17 Å along the normal and 0.08 Å sideways from a site of Mo, with 6 Se at 2.45 (×3), 2.49 (×2) and 3.00 Å and 6 Mo at 3.21 (×2), 3.29 (×2) and 3.34 (×2) Å. One H lies 1.18 Å beyond the sheet's outer plane of atoms, leaning from its nearest atom, with 1 Se at 1.53 Å. The Re and the H are 4.53 Å apart.", "Bader_charges_e": ["Re +0.60", "H -0.14"], "one_electron_levels_in_the_gap_eV": {"HSE06": ["0.48: filled, 39% on Re, 32% on Se, 22% on Mo, 7% on H"], "r²SCAN+rVV10 with spin–orbit coupling": ["0.49 (×2): filled"]}, "nearest_atoms": ["Re 1.45 0.84 -0.16", "H -1.45 -0.84 2.89", "Se -0.39 -0.23 1.96", "Se 2.96 -0.11 1.58", "Se 1.38 2.62 1.58", "Se -0.26 -0.15 -1.59", "Se 1.36 2.74 -1.72", "Se 3.05 -0.19 -1.71", "Se -1.92 -3.03 1.69", "Se -3.58 -0.15 1.69", "Mo 3.01 3.64 -0.05", "Mo 4.66 0.79 -0.05", "Mo -1.88 0.77 0.10", "Mo -0.27 -2.01 0.10", "Mo -0.26 3.64 0.00", "Mo 3.02 -2.04 0.00", "Mo -3.55 -2.05 0.04", "Se 1.41 -2.99 1.69", "Se -1.89 2.72 1.69"], "next_states_found": [{"higher_by_eV": {"HSE06": 0.39}, "net_spin_μB": 0, "structure": "One Re lies 0.06 Å along the normal and 0.06 Å sideways from a site of Mo, with 6 Se at 2.47, 2.49 (×3) and 2.52 (×2) Å and 6 Mo at 3.20, 3.24, 3.28, 3.30 (×2) and 3.37 Å. One H lies 1.14 Å beyond the sheet's outer plane of atoms, leaning from its nearest atom, with 1 Se at 1.58 Å. The Re and the H are 3.17 Å apart."}]}, {"charge": -1, "method": "HSE06", "net_spin_μB": 1, "structure": "One Re lies 0.07 Å along the normal and 0.23 Å sideways from a site of Mo, with 6 Se at 2.47, 2.50 (×2), 2.52 (×2) and 2.56 Å and 6 Mo at 3.04, 3.14, 3.24, 3.35, 3.51 and 3.58 Å. One H lies 1.21 Å beyond the sheet's outer plane of atoms, leaning from its nearest atom, with 1 Se at 1.56 Å. The Re and the H are 3.17 Å apart.", "largest_moments_μB": ["Re 0.49", "Mo 0.49", "Mo 0.24", "Mo -0.18", "Mo -0.12", "Mo 0.08", "Mo -0.06"], "Bader_charges_e": ["Re +0.67", "H -0.15"], "one_electron_levels_in_the_gap_eV": {"HSE06": ["0.68: up, filled, 59% on Mo, 31% on Se, 7% on H", "1.02: up, filled, 45% on Mo, 31% on Se, 22% on Re", "0.14: down, filled, 64% on Mo, 28% on Se, 8% on Re", "0.99: down, filled, 56% on Mo, 32% on Se, 8% on H, 5% on Re"], "r²SCAN+rVV10 with spin–orbit coupling": ["0.71: filled", "0.84: filled", "1.07: filled"]}, "charge_correction_eV": 0.71, "nearest_atoms": ["Re -0.14 0.74 0.10", "H 0.14 -0.74 2.89", "Se 1.25 -0.16 1.97", "Se -0.34 2.69 -1.54", "Se -1.89 -0.02 -1.55", "Se -0.31 2.74 1.62", "Se 1.36 -0.10 -1.67", "Se -1.96 -0.02 1.65", "Se -0.32 -2.92 1.69", "Mo 1.34 -1.91 0.09", "Mo 2.98 0.93 -0.13", "Mo -1.95 -1.95 0.04", "Mo 1.36 3.73 -0.01", "Mo -3.65 0.91 0.02", "Mo -2.00 3.80 0.02", "Se 3.01 -2.90 1.68"], "next_states_found": [{"higher_by_eV": {"HSE06": 0.4}, "net_spin_μB": 3, "structure": "One Re lies 0.21 Å sideways from a site of Mo, with 6 Se at 2.47 (×2), 2.49 (×2) and 2.54 (×2) Å and 6 Mo at 3.13, 3.16, 3.21, 3.39, 3.55 and 3.58 Å. One H lies 1.12 Å beyond the sheet's outer plane of atoms, leaning from its nearest atom, with 1 Se at 1.52 Å. The Re and the H are 3.75 Å apart."}]}], "lowest_neutral_shapes_of_the_search": [{"method": "r²SCAN+rVV10, roughly, in the small cell", "above_the_lowest_eV": 0.0, "net_spin_μB": 0, "structure": "One Re lies 0.17 Å along the normal and 0.08 Å sideways from a site of Mo, with 6 Se at 2.45, 2.47 (×2), 2.50 (×2) and 3.00 Å and 6 Mo at 3.23 (×2), 3.30 (×2) and 3.36 (×2) Å. One H lies 1.18 Å beyond the sheet's outer plane of atoms, leaning from its nearest atom, with 1 Se at 1.54 Å. The Re and the H are 4.54 Å apart."}, {"method": "r²SCAN+rVV10, roughly, in the small cell", "above_the_lowest_eV": 0.33, "net_spin_μB": 0, "structure": "One Re lies 0.05 Å along the normal and 0.05 Å sideways from a site of Mo, with 6 Se at 2.50 (×2), 2.51 (×2) and 2.54 (×2) Å and 6 Mo at 3.22, 3.27, 3.32 (×2), 3.34 and 3.36 Å. One H lies 1.13 Å beyond the sheet's outer plane of atoms, leaning from its nearest atom, with 1 Se at 1.59 Å. The Re and the H are 3.16 Å apart."}, {"method": "r²SCAN+rVV10, roughly, in the small cell", "above_the_lowest_eV": 0.43, "net_spin_μB": 0, "structure": "One Re lies on a site of Mo, with 6 Se at 2.50 Å and 6 Mo at 3.29 (×3) and 3.30 (×3) Å. One H lies 1.15 Å beyond the sheet's outer plane of atoms, leaning from its nearest atom, with 1 Se at 1.60 Å. The Re and the H are 3.69 Å apart."}, {"method": "r²SCAN+rVV10, roughly, in the small cell", "above_the_lowest_eV": 0.67, "net_spin_μB": 2, "structure": "One Re lies 0.16 Å sideways from a site of Mo, with 6 Se at 2.47 (×2), 2.52 (×3) and 2.55 Å and 6 Mo at 3.17 (×2), 3.29, 3.31, 3.47 and 3.62 Å. One H lies 1.14 Å beyond the sheet's outer plane of atoms, leaning from its nearest atom, with 1 Se at 1.53 Å. The Re and the H are 3.22 Å apart."}], "the_same_neutral_atoms_as_another_defect": {"lower_by_eV": {"HSE06": 0.19, "r²SCAN+rVV10": 0.18}, "method": "HSE06", "net_spin_μB": 0, "structure": "One Re lies 0.36 Å sideways from a site of Mo, with 6 Se at 2.43 (×2) and 2.55 (×4) Å and 4 Mo at 3.01 (×2) and 3.26 (×2) Å. One H lies in the sheet's middle plane, bridging two atoms, with 2 Mo at 1.80 Å. The Re and the H are 2.49 Å apart."}, "run_times": ["r²SCAN+rVV10 single point in our DFT code (48 atoms): 16 s on 4 vCPUs (AMD EPYC).", "r²SCAN+rVV10 rough relaxations of the search, up to eight in turn, in our DFT code, 22 runs (49 atoms): 62 to 2,709 s each on 4 vCPUs (AMD EPYC, Intel Xeon).", "relaxations with a learned potential, and not DFT (49 atoms): 10 s on one shared H100.", "relaxations with the learned potential PET-MAD, and not DFT (49 atoms): 109 s on 16 vCPUs (Intel Xeon).", "r²SCAN+rVV10 single point in our DFT code, 7 runs (108 to 109 atoms): 47 to 549 s each on 16 vCPUs (AMD EPYC, Intel Xeon).", "r²SCAN+rVV10 relaxation in our DFT code, 19 runs (109 atoms): 68 to 658 s each on 16 vCPUs (AMD EPYC, Intel Xeon).", "HSE06 single point in our DFT code (108 atoms): 20 s on one H200.", "HSE06 relaxation in our DFT code, 13 runs (109 atoms): 13 to 47 s each on one H200.", "HSE06 relaxation in our DFT code, 4 runs (109 atoms): 422 to 4,991 s each on 16 vCPUs (AMD EPYC, Intel Xeon).", "r²SCAN+rVV10 search for a lower electronic state in our DFT code, 8 runs (109 atoms): 218 to 3,112 s each on 16 vCPUs (AMD EPYC, Intel Xeon).", "HSE06 search for a lower electronic state in our DFT code, 5 runs (109 atoms): 45 to 72 s each on one H200.", "screened hybrid single point in our DFT code (108 atoms): 43 s on one H200.", "screened hybrid single point with a search for a lower electronic state in our DFT code, 2 runs (109 atoms): 6,761 to 8,376 s each on 16 vCPUs (Intel Xeon).", "rev-vdW-DF2 single point in our DFT code (108 atoms): 37 s on 16 vCPUs (AMD EPYC).", "rev-vdW-DF2 relaxation with a search for a lower electronic state in our DFT code, 5 runs (109 atoms): 76 to 557 s each on 16 vCPUs (AMD EPYC, Intel Xeon).", "r²SCAN+rVV10 spin–orbit single point in our DFT code (108 atoms): 20 s on one H200.", "r²SCAN+rVV10 spin–orbit single point with a search for a lower electronic state in our DFT code, 4 runs (109 atoms): 280 to 3,422 s each on 32 vCPUs (AMD EPYC, Intel Xeon).", "HSE06 search for a lower electronic state in our DFT code, 3 runs (109 atoms): 1,319 to 9,020 s each on 32 vCPUs (AMD EPYC, Intel Xeon).", "screened hybrid single point with a search for a lower electronic state in our DFT code, in which at least one calculation stopped for want of memory, 2 runs (109 atoms): 1,033 to 1,125 s each on 16 vCPUs (AMD EPYC).", "screened hybrid single point with a search for a lower electronic state in our DFT code, 2 runs (109 atoms): 5,620 to 5,742 s each on 60 vCPUs (AMD EPYC, Intel Xeon).", "screened hybrid single point with a search for a lower electronic state in our DFT code (109 atoms): 189 s on one H100.", "r²SCAN+rVV10 spin–orbit single point with a search for a lower electronic state in our DFT code (109 atoms): 24 s on one H100."]}